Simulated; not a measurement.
{"formula": "V2RhPt5", "space_group": "Amm2", "property": "electric field gradients and quadrupole couplings", "method": {"name": "r²SCAN", "program": "dft", "known_error": "These runs use the DFT code's usual PAW data, as the ground state did."}, "notes": ["The gradients are for atoms at rest. Vzz is the tensor's principal value of largest size. A coupling is the size of eQVzz/h, for the isotope's tabulated quadrupole moment Q (Stone, IAEA, INDC(NDS)-0833, 2021). A site's number counts its element's sites in the structure's order.", "Spin–orbit coupling is left out, which can move the gradients at and beside Pt. In our tests it moved some heavy elements' by next to nothing, and Bi's in Bi₂Se₃ by over half.", "The gradients are those of the magnetic state, whose order, uneven filling of the orbitals or slight distortion can give a site a gradient or an asymmetry that the structure's symmetry forbids. Where it makes a site's atoms differ, the largest is given. An NQR line leaves out the hyperfine field of that order, which would split it.", "The remaining notes are on the crystal's structure and ground state.", "r²SCAN can give a metal moments that are too large, or that the real one lacks, and can choose the wrong order."], "caution": "Some of these results are doubtful; see the notes after them.", "values": {"sites": {"V1": {"Vzz_1e21_V_per_m2": -1.41, "asymmetry": 0.11, "isotope": "51V", "quadrupole_coupling_size_MHz": 1.77, "highest_NQR_line_MHz": 0.379}, "V2": {"Vzz_1e21_V_per_m2": -1.57, "asymmetry": 0.09, "isotope": "51V", "quadrupole_coupling_size_MHz": 1.98, "highest_NQR_line_MHz": 0.424}, "Rh": {"Vzz_1e21_V_per_m2": 3.48, "asymmetry": 0.06}, "Pt1": {"Vzz_1e21_V_per_m2": 6.42, "asymmetry": 0.23, "Vzz_axis": "along b (towards a neighbouring V)"}, "Pt2": {"Vzz_1e21_V_per_m2": 6.37, "asymmetry": 0.42, "Vzz_axis": "towards a neighbouring V"}, "Pt3": {"Vzz_1e21_V_per_m2": 5.53, "asymmetry": 0.3, "Vzz_axis": "towards a neighbouring V"}}}, "structure": {"cell": {"a": 4.445, "b": 5.47, "c": 9.544}, "sites": [["V", "2a", 0, 0, 0], ["V", "2b", 0.5, 0, 0.3375], ["Rh", "2a", 0, 0, 0.4991], ["Pt", "2b", 0.5, 0, 0.8382], ["Pt", "4d", 0, 0.2453, 0.2518], ["Pt", "4e", 0.5, 0.2493, 0.0832]], "relaxed_in": "r²SCAN", "starting_structure": "a calculated one from the Open Quantum Materials Database"}, "ground_state": {"method": "r²SCAN", "program": "dft", "energy_above_hull_meV_per_atom": 22, "magnetic_order": "ferromagnetic", "kind_of_order_is_decided_in_this_method": false}, "notes_on_the_results": {"notes": ["By Löwdin's projections in the DFT code, Pt1's d orbitals hold 8.94 electrons, and dxy + dx²−y² − (dxz + dyz)/2 − dz² is 0.00, with z along the axis of Vzz; Pt2's d orbitals hold 8.93 electrons, and dxy + dx²−y² − (dxz + dyz)/2 − dz² is 0.00, with z along the axis of Vzz; Pt3's d orbitals hold 8.93 electrons, and dxy + dx²−y² − (dxz + dyz)/2 − dz² is −0.01, with z along the axis of Vzz. These counts move charge from anions to cations, so they compare only between sites with like neighbours, and to about 0.03 electron. A positive imbalance makes Vzz more positive, but uneven p orbitals, which aren't counted, often outweigh it.", "The gradient at Pt1, Pt2 and Pt3 is what is left of large parts that cancel.", "At V1, V2 and Rh, a coarser mesh of k-points may change the gradient by up to a quarter, or by 0.04 × 10²¹ V/m² where it is small.", "We haven't compared a gradient at Pt1, Pt2 and Pt3 with measurement, so the known error doesn't cover it.", "The remaining notes are on the crystal's structure and ground state.", "The magnetic order is undecided, since the lowest states are too close to rank with confidence."]}, "run_times": {"this_property": ["r²SCAN single point with electric field gradients (8 atoms, 3,510 k-points, spin-polarised): 4.7 min on 16 vCPUs (Intel Xeon).", "r²SCAN single point with electric field gradients on a coarser k-mesh as a check (8 atoms, 1,728 k-points, spin-polarised): 2.5 min on 16 vCPUs (Intel Xeon).", "r²SCAN single point (8 atoms, 768 k-points, spin-polarised): 68 s on 16 vCPUs (AMD EPYC).", "Together these used 2.2 vCPU-hours."]}}